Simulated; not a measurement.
{"formula": "TiTaAuC", "space_group": "R3m", "property": "relaxed structure and formation energy", "method": {"name": "r²SCAN", "program": "our DFT code", "known_error": "On alloys and other crystals with few anions or none in our tests, it missed measured formation enthalpies by 0.05 eV per atom and volumes by 1.5% on average. Its competing phases and elements may have used any of our builds. Put on one zero, their energies agreed within 0.13 meV per atom in nine of ten, but about one magnetic run in fifty ended in another state."}, "notes": ["A learned potential took the relaxation's first steps, and DFT finished it. No distortion of lower symmetry was looked for, except any that an order of spins or orbitals brings, so the crystal may be unstable against one.", "The values with spin–orbit coupling rest on a further run, with no atom moved. All the others leave it out. In our tests on six compounds, our DFT code and VASP differed by 0.01 eV per atom on average in the coupling's effect on the formation energy.", "The hull is built from a list of measured and predicted phases of these elements, in the same method. Most of those were relaxed by a learned potential and then loosely by DFT, which in a few left the potential's cell as it was.", "In our tests the cohesive energies of 22 transition metals missed by 0.4 eV per atom on average, and a compound carries its elements' errors in proportion.", "The states at the Fermi level are averaged over about 0.1 eV.", "The formation energy is relative to ω-Ti (lower in r²SCAN than its usual form), bcc Ta, fcc Au and graphite.", "Our list of phases has no other structure of this formula, so none was compared."], "values": {"formation_energy_eV_per_atom": -0.616, "energy_above_hull_meV_per_atom": 101, "cohesive_energy_eV_per_atom": 6.54, "band_gap_eV": 0.0, "states_at_fermi_level_per_eV_per_atom": 0.25, "unenhanced_sommerfeld_coefficient_mJ_per_K2_per_mol_of_atoms": 0.59, "density_g_per_cm3": 12.69, "volume_Å3_per_atom": 14.32, "magnetic_order": "none", "formation_energy_with_spin_orbit_eV_per_atom": -0.629, "band_gap_with_spin_orbit_eV": 0.0, "states_at_fermi_level_with_spin_orbit_per_eV_per_atom": 0.25, "dimensions_of_bonding": 3, "is_polar": true, "nearest_neighbours_Å": {"Ti–C": 2.14, "Ta–C": 2.15, "Ti–Au": 2.86}, "neighbours": {"Ti": "3 C at 2.14 Å, 3 Au at 2.86 Å, 3 Ta at 2.95 Å and 6 Ti at 3.11 Å", "Ta": "3 C at 2.15 Å, 3 Au at 2.90 Å, 3 Ti at 2.95 Å and 6 Ta at 3.11 Å", "Au": "3 Ti at 2.86 Å, 3 Ta at 2.90 Å and 6 Au at 3.11 Å", "C": "3 Ti at 2.14 Å and 3 Ta at 2.15 Å [CTi₃Ta₃ octahedron, angles 87 to 93°]"}, "lowest_mixture_of_other_formulas": [{"formula": "TiTa2C2", "space_group": "R-3m", "share_of_atoms": 0.625, "formation_energy_eV_per_atom": -0.853, "structure_is_from": "our own calculations"}, {"formula": "TiAu2", "space_group": "Cmcm", "share_of_atoms": 0.375, "formation_energy_eV_per_atom": -0.489, "structure_is_from": "our own calculations"}], "energy_above_that_mixture_meV_per_atom": 101}, "structure": {"cell": {"a": 3.109, "c": 20.538}, "sites": [["Ti", "3a", 0, 0, 0], ["Ta", "3a", 0, 0, 0.2194], ["Au", "3a", 0, 0, 0.7752], ["C", "3a", 0, 0, 0.6102]], "relaxed_in": "r²SCAN", "before_relaxation": {"source": "a calculated one from the Alexandria database", "space_group": "R3m", "cell": {"a": 3.125, "c": 20.696}, "sites": [["Ti", "3a", 0, 0, 0], ["Ta", "3a", 0, 0, 0.2202], ["Au", "3a", 0, 0, 0.7756], ["C", "3a", 0, 0, 0.6108]]}}, "notes_on_the_results": {"notes": ["Through its 3 C, Ti shares edges with 3 Ta, and corners with 6 Ti (Ti–C–Ti 93°) and 3 Ta. Through its 3 C, Ta shares edges with 3 Ti, and corners with 3 Ti and 6 Ta (Ta–C–Ta 93°). That count leaves out Au.", "No lower state came from starting with parallel or opposed spins.", "It has no gap, as the valence and conduction bands overlap, by at least 0.36 eV.", "With spin–orbit coupling it has no gap, as the valence and conduction bands overlap by at least 0.40 eV. Without it there is none, as they overlap by at least 0.36 eV. The two overlaps come from different k-points, so a change in them needn't all be the coupling's."]}, "run_times": {"relaxation_and_ground_state": ["The learned potential PET-MAD, first guess at the structure, which DFT may not use (4 atoms): 12 s on 4 vCPUs (Intel Xeon).", "Our DFT code, r²SCAN single point, 7 runs: from 5 s (4 atoms, 784 k-points, light settings) to 12 s (8 atoms, 361 k-points, spin-polarised, light settings) on 4 vCPUs (AMD EPYC), summing to 60 s.", "Our DFT code, r²SCAN single point, 2 runs (8 atoms, 392 k-points, spin-polarised, light settings): 13 to 14 s each on 16 vCPUs (AMD EPYC).", "Our DFT code, r²SCAN relaxation (4 atoms, 722 k-points, 5 steps): 10 s on 4 vCPUs (AMD EPYC).", "Our DFT code, r²SCAN relaxation (4 atoms, 4,624 k-points, 4 steps): 12 s on 16 vCPUs (AMD EPYC).", "Our DFT code, r²SCAN single point with band energies, 3 runs (4 atoms, 800 k-points): from 7 s (bands at 19 k-points) to 20 s (bands at 438 k-points) on 4 vCPUs (AMD EPYC), summing to 35 s.", "Our DFT code, r²SCAN single point with band energies (4 atoms, 800 k-points, bands at 1,520 k-points): 13 s on 16 vCPUs (AMD EPYC).", "Our DFT code, r²SCAN single point with density of states (4 atoms, 2,700 k-points): 19 s on 4 vCPUs (AMD EPYC).", "Our DFT code, r²SCAN+SOC single point with density of states (4 atoms, 2,700 k-points): 21 s on 16 vCPUs (AMD EPYC).", "Our DFT code, r²SCAN+SOC single point with band energies (4 atoms, 2,700 k-points, bands at 12 k-points): 16 s on 16 vCPUs (AMD EPYC).", "Together these used 33 vCPU-minutes."]}}